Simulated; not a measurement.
{"formula": "Na3Sc2SbTe6", "space_group": "C2/m", "property": "band gap", "method": {"name": "HSE06, without phonons or spin–orbit coupling, but for the values that name the coupling", "program": "dft", "known_error": "In our tests on 150 semiconductors to which it gave 1 to 4 eV, HSE06 missed the measured gap by 0.3 eV on average, and was up to about 1 eV too narrow in ionic ones."}, "notes": ["HSE06's band edges were sought on its k-mesh, at points where the ground state's bands lie at or near their edges, and where its own levels pointed to a narrower gap. So a place that symmetry doesn't fix is usually taken from those bands, and is only rough.", "The change that spin–orbit coupling makes to the gap is from HSE06 made self-consistent with it.", "In our tests on 16 gaps under 4 eV, HSE06 with the coupling was 0.2 eV narrower than measured on average, and it can be 1 eV narrower in an ionic crystal.", "Coordinates of k are in the reciprocal axes of the conventional cell."], "structure": {"cell": {"a": 7.419, "b": 12.868, "c": 7.793, "beta": 108.57}, "sites": [["Na", "2a", 0, 0, 0], ["Na", "4g", 0, 0.3395, 0], ["Sc", "4h", 0, 0.1675, 0.5], ["Sb", "2d", 0, 0.5, 0.5], ["Te", "4i", 0.2317, 0, 0.7236], ["Te", "8j", 0.2465, 0.3289, 0.7255]], "relaxed_in": "r²SCAN+rVV10", "starting_structure": "a calculated one from the Alexandria database"}, "values": {"band_gap_eV": 1.97, "gap_type": "indirect", "valence_top_at": "near k = (0.19, 0.23, 0.12)", "conduction_bottom_at": "zone-boundary point k = (0, 1, 0)", "least_direct_gap_eV": 2.23, "least_direct_gap_at": "near k = (0.03, 0.42, 0.04)", "band_gap_with_spin_orbit_eV": 1.88, "least_direct_gap_with_spin_orbit_eV": 2.06}, "ground_state": {"method": "r²SCAN+rVV10", "program": "dft", "energy_above_hull_meV_per_atom": 2, "band_gap_eV": 1.55, "band_gap_with_spin_orbit_eV": 1.45, "magnetic_order": "none"}, "run_times": {"this_property": ["HSE06 single point with band energies, 2 runs (12 atoms): 9 s (18 k-points, bands at 4 k-points) and 40 s (3×3×3 k-mesh, bands at 9 k-points) on 16 vCPUs.", "HSE06+SOC single point with band energies (12 atoms, 18 k-points, bands at 4 k-points): 2.4 min on 32 vCPUs (Intel Xeon).", "Together these used 88 vCPU-minutes."]}}